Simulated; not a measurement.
{"formula": "BaTeSe", "space_group": "C2", "property": "spin–orbit splittings at the band edges", "method": {"name": "r²SCAN with spin–orbit coupling", "program": "dft", "known_error": "In our tests on 11 semiconductors with no atom heavier than tellurium, r²SCAN's split-off energies were typically 5% under the measured ones (in Carrier and Wei, arXiv:cond-mat/0403409), while its gaps are usually too narrow, and its spin splittings have had only one test against measurement (Sakano et al., arXiv:1205.3005)."}, "notes": ["The bands, and so the gap, were made self-consistent with spin–orbit coupling, with no atom moved.", "Coordinates of k are in the reciprocal axes of the conventional cell.", "The remaining notes are on the crystal's structure and ground state.", "Without spin–orbit coupling, a narrow gap in r²SCAN+rVV10 of a compound of Sb, Te, Hg or Tl can be too wide as well as too narrow."], "caution": "Some of these results are doubtful; see the notes after them.", "values": {"r²SCAN_gap_without_the_coupling_eV": 0.74, "r²SCAN_gap_with_the_coupling_eV": 0.65, "valence_top_at": "near k = (0.47, 0.42, −0.7)", "conduction_bottom_at": "near k = (1, 0.01, −0.02)", "valence_spin_splitting_meV": 20, "conduction_spin_splitting_meV": 11, "conduction_spin_splitting_coefficient_α_eV_Å": 0.44}, "structure": {"cell": {"a": 10.221, "b": 5.097, "c": 9.586, "beta": 117.81}, "sites": [["Ba", "2a", 0, 0, 0], ["Ba", "2b", 0, 0.2473, 0.5], ["Te", "4c", 0.1576, 0.4973, 0.279], ["Se", "4c", 0.1509, 0.7379, 0.7793]], "relaxed_in": "r²SCAN+rVV10", "starting_structure": "a calculated one from the Alexandria database"}, "ground_state": {"method": "r²SCAN+rVV10", "program": "dft", "energy_above_hull_meV_per_atom": 101, "magnetic_order": "none"}, "notes_on_the_results": {"notes": ["r²SCAN's gap with the coupling, 0.65 eV, is well under HSE06's with spin–orbit coupling, 1.13, which can make the spin splittings many times too large.", "Without the coupling, neither edge is a threefold level that lies clear of the other bands, so no split-off energy is given.", "Spins at the valence edge: the band's two branches lie 20 meV apart. The edge lies 0.187 Å⁻¹ from the zone-boundary point k = (0.5, 0.5, −0.5), where time reversal makes them meet, and 12 meV higher than the band there. Near that point they part by 2αk, with α of 0.19 eV Å roughly along [2 3 −1] and next to nothing across it. But the edge lies in a direction in which they part far less, so it has been moved by something else, and no linear coefficient describes it.", "Spins at the conduction edge: the band's two branches lie 11 meV apart. The edge lies 0.017 Å⁻¹ from the zone-boundary point k = (1, 0, 0), where time reversal makes them meet, and 2.4 meV lower than the band there. Near that point they part by 2αk, with a linear coefficient α of 0.44 eV Å along [0 1 0], 0.24 along [3 0 1], and next to nothing at right angles to both. The edge's offset is partly in a direction with less splitting, and parts the levels only as 0.013 Å⁻¹ would at the largest α. The spins turn the opposite way to k as k goes round the point, in Dresselhaus's pattern. Their component along any one axis makes up at most 77% of their squared length, with each direction of k weighted by its splitting squared. Rashba's pattern makes up 9% of the spins' squared length, with the same weights."]}, "run_times": {"this_property": ["r²SCAN single point, 2 runs (6 atoms): 8 s (60 k-points) and 18 s (192 k-points) on 4 vCPUs (Intel Xeon).", "r²SCAN single point with band energies (6 atoms, 108 k-points, bands at 183 k-points): 19 s on 16 vCPUs (AMD EPYC).", "r²SCAN single point with band energies, 2 runs (6 atoms, 108 k-points): 12 s (bands at 15 k-points) and 21 s (bands at 54 k-points) on 4 vCPUs (Intel Xeon).", "r²SCAN+SOC single point with band energies (6 atoms, 81 k-points, with a search for the band edges over many further k-points): 36 s on 16 vCPUs (AMD EPYC).", "Together these used 19 vCPU-minutes."]}}